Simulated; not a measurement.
{"formula": "ScCuAg", "space_group": "P4/nmm", "property": "orbital make-up of the electronic states", "method": {"name": "r²SCAN, with Löwdin's projections of the states", "program": "our DFT code", "known_error": "In our tests on 61 crystals, our DFT code and VASP agreed within 0.05 eV on a centre and 1 point on a share nine times in ten, but another choice of orbitals often changes a share by 10 to 60% of itself, and typically moves a centre by 0.1 eV, or by 0.3 for an early metal's d and 0.7 for a metal's p."}, "notes": ["Our DFT code projects the states on free atoms' orbitals, made orthogonal by Löwdin's method, and our own script averages over energy, so counts and shares are approximate.", "A shell's centre is the mean energy of the middle 80% of its filled states, over all its element's atoms, and its marks are the means around their 10% and 90% points. Its count includes its share of the bonds, so a formally empty shell has one too.", "Energies are from the Fermi level, and states are counted down to −12 eV, or −17 for Sc 3d. A shell may have gaps between its marks, so its centre is a mean and needn't be a level. Weight in a distant band can pull a mark far out, and the centre too.", "Densities of states are of both spins, and are converged to about 5%, except beside narrow peaks and in dips. Those at the Fermi level are averaged over about 0.1 eV, so beside a steep edge they take in its tail.", "The d shell of Sc is wide enough to take in part of the neighbours' states, so its weight in the filled states and at the Fermi level can be too high."], "caution": "Some of these results are doubtful; see the notes after them.", "structure": {"origin_choice": 2, "cell": {"a": 3.402, "c": 8.678}, "sites": [["Sc", "2c", 0.25, 0.25, 0.2309], ["Cu", "2c", 0.25, 0.25, 0.9257], ["Ag", "2c", 0.25, 0.25, 0.5892]], "relaxed_in": "r²SCAN", "starting_structure": "a calculated one from the Open Quantum Materials Database"}, "values": {"filled_shells": {"Sc 3d": {"electrons_per_atom": 2.0, "centre_eV": -2.0, "lower_mark_eV": -5.2, "upper_mark_eV": -0.3}, "Cu 3d": {"electrons_per_atom": 9.7, "centre_eV": -3.22, "lower_mark_eV": -4.0, "upper_mark_eV": -2.5}, "Ag 4d": {"electrons_per_atom": 9.8, "centre_eV": -5.29, "lower_mark_eV": -6.2, "upper_mark_eV": -4.2}}, "states_at_the_fermi_level_per_eV_per_atom": 0.34, "mean_states_per_eV_per_atom_in_ranges_from_the_fermi_level": {"−1.5 to 0 eV": 0.43, "−0.3 to 0 eV": 0.39, "0 to 0.3 eV": 0.34, "0 to 1.5 eV": 0.47}, "shares_at_the_fermi_level_percent": {"Sc 3d": 51, "Cu 3d": 4, "Ag 4d": 2, "the rest": 43}, "states_at_the_fermi_level_per_eV_per_atom_of_its_element": {"Sc 3d": 0.52, "Cu 3d": 0.04, "Ag 4d": 0.02}}, "ground_state": {"method": "r²SCAN", "program": "our DFT code", "energy_above_hull_meV_per_atom": 19, "magnetic_order": "none"}, "notes_on_the_results": {"notes": ["Within 1.5 eV of the Fermi level the density of states, per eV and atom and averaged over about 0.1 eV, is highest (0.98) at the upper end of that range. Within 1.5 eV of the Fermi level it is lowest (0.22) at +0.50 eV.", "The rest of the states lies in shells that aren't named, such as most elements' outer s, or in no orbital, as between the atoms. At the Fermi level it is so large that the named shells are a poor description. Most metals' empty p shells aren't projected on, so their neighbours' counts and shares take in part of that weight."]}, "run_times": {"this_property": ["Our DFT code, r²SCAN single point with density of states (6 atoms, 400 k-points, 2,888-point k-mesh for the density of states): 34 s on 4 vCPUs (AMD EPYC)."]}}